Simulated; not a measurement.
{"formula": "MgAl2O4", "space_group": "P3m1", "property": "relaxed structure and formation energy", "method": {"name": "r²SCAN", "program": "dft", "known_error": "On oxides and halides in our tests, it missed measured formation enthalpies by 0.07 eV per atom and volumes by 1% on average. Its competing phases and elements may have used any of our builds. Put on one zero, their energies agreed within 0.13 meV per atom in nine of ten, but about one magnetic run in fifty ended in another state."}, "notes": ["A learned potential took the relaxation's first steps, and DFT finished it. No distortion of lower symmetry was looked for, except any that an order of spins or orbitals brings, so the crystal may be unstable against one.", "The hull is built from a list of measured and predicted phases of these elements, in the same method. Most of those were relaxed by a learned potential and then loosely by DFT, which in a few left the potential's cell as it was.", "A label such as Mg1 counts that element's sites, in the structure's order.", "The formation energy is relative to hcp Mg, fcc Al and O₂ molecules.", "The gap in r²SCAN is typically 20 to 30% too narrow, by our tests."], "values": {"formation_energy_eV_per_atom": -3.229, "energy_above_hull_meV_per_atom": 25, "cohesive_energy_eV_per_atom": 6.12, "band_gap_eV": 5.49, "gap_is_direct": true, "least_direct_gap_eV": 5.49, "density_g_per_cm3": 3.59, "volume_Å3_per_atom": 9.41, "magnetic_order": "none", "dimensions_of_bonding": 3, "is_polar": true, "nearest_neighbours_Å": {"Al–O": 1.81, "Mg–O": 1.91}, "neighbours": {"Mg1": "4 O (3 at 1.95 and 1 at 2.03 Å) [MgO₄ tetrahedron]", "Mg2, Mg5 and Mg6": "4 O at 1.91 to 1.98 Å [MgO₄ tetrahedron]", "Mg3 and Mg4": "6 O at 1.99 to 2.07 Å [MgO₆ octahedron, angles 82 to 97°]", "Al1 and Al2": "4 O at 1.81 to 1.85 Å [AlO₄ tetrahedron]", "Al3, Al4, Al5 and Al6": "6 O at 1.86 to 2.04 Å [AlO₆ octahedron, angles 82 to 98°]", "O1, O2, O3, O6, O7, O9, O10 and O11": "3 Al at 1.81 to 1.97 Å and 1 Mg at 1.91 to 2.07 Å", "O4 and O5": "4 Al at 1.83 to 2.04 Å", "O8 and O12": "2 Al at 1.86 Å and 2 Mg at 1.91 to 2.00 Å"}, "shortest_distances_of_other_pairs_Å": {"Al–Al": 2.78, "Mg–Al": 2.81, "Mg–Mg": 3.35}, "lowest_mixture_of_other_formulas": [{"formula": "Mg3Al14O24", "space_group": "Cm", "share_of_atoms": 0.837, "formation_energy_eV_per_atom": -3.26, "structure_is_from": "the Materials Project"}, {"formula": "MgO", "space_group": "Fm-3m", "share_of_atoms": 0.163, "formation_energy_eV_per_atom": -2.973, "structure_is_from": "the Materials Project"}], "energy_above_that_mixture_meV_per_atom": -16}, "measured": ["Measured on MgAl2O4 (Fd-3m): cohesive energy 6.101 eV per atom.", "Measured on MgAl2O4 (spinel, Fd-3m): density 3.58 g/cm³.", "Measured on MgAl2O4 (spinel, Fd-3m): density 3.578 g/cm³ (298 K).", "Measured on MgAl2O4 (Fd-3m): formation enthalpy -2299.9 kJ/mol (298 K).", "Measured on MgAl2O4 (spinel, Fd-3m): formation enthalpy -2299.9 kJ/mol.", "Measured on MgAl2O4 (spinel, Fd-3m): formation enthalpy -3.4059 eV/atom (298 K, assessed for consistency with phase equilibria).", "Measured on MgAl2O4 (Fd-3m): volume 9.45 Å³/atom (diffraction).", "Measured on MgAl2O4 (Fd-3m): volume 9.87 Å³/atom (diffraction)."], "structure": {"cell": {"a": 5.704, "c": 14.024}, "sites": [["Mg", "1a", 0, 0, 0], ["Mg", "1a", 0, 0, 0.2421], ["Mg", "1a", 0, 0, 0.6205], ["Mg", "1b", "1/3", "2/3", 0.2851], ["Mg", "1b", "1/3", "2/3", 0.9123], ["Mg", "1c", "2/3", "1/3", 0.5771], ["Al", "1b", "1/3", "2/3", 0.6653], ["Al", "1c", "2/3", "1/3", 0.335], ["Al", "1c", "2/3", "1/3", 0.9574], ["Al", "3d", 0.1622, 0.8378, 0.4554], ["Al", "3d", 0.4972, 0.5028, 0.1214], ["Al", "3d", 0.8309, 0.1691, 0.79], ["O", "1a", 0, 0, 0.3816], ["O", "1a", 0, 0, 0.8552], ["O", "1b", "1/3", "2/3", 0.0482], ["O", "1b", "1/3", "2/3", 0.5334], ["O", "1c", "2/3", "1/3", 0.2042], ["O", "1c", "2/3", "1/3", 0.7179], ["O", "3d", 0.1634, 0.8366, 0.7129], ["O", "3d", 0.1794, 0.8206, 0.1922], ["O", "3d", 0.4932, 0.5068, 0.3796], ["O", "3d", 0.5191, 0.4809, 0.8681], ["O", "3d", 0.813, 0.187, 0.0434], ["O", "3d", 0.847, 0.153, 0.5282]], "relaxed_in": "r²SCAN", "before_relaxation": {"source": "a calculated one from the Materials Project", "space_group": "P3m1", "cell": {"a": 5.763, "c": 14.185}, "sites": [["Mg", "1a", 0, 0, 0], ["Mg", "1a", 0, 0, 0.2433], ["Mg", "1a", 0, 0, 0.6206], ["Mg", "1b", "1/3", "2/3", 0.2862], ["Mg", "1b", "1/3", "2/3", 0.9126], ["Mg", "1c", "2/3", "1/3", 0.5771], ["Al", "1b", "1/3", "2/3", 0.6656], ["Al", "1c", "2/3", "1/3", 0.3364], ["Al", "1c", "2/3", "1/3", 0.9576], ["Al", "3d", 0.1619, 0.8381, 0.4562], ["Al", "3d", 0.4972, 0.5028, 0.1217], ["Al", "3d", 0.8308, 0.1692, 0.7902], ["O", "1a", 0, 0, 0.3821], ["O", "1a", 0, 0, 0.8551], ["O", "1b", "1/3", "2/3", 0.0486], ["O", "1b", "1/3", "2/3", 0.534], ["O", "1c", "2/3", "1/3", 0.2052], ["O", "1c", "2/3", "1/3", 0.7183], ["O", "3d", 0.1636, 0.8364, 0.7133], ["O", "3d", 0.1794, 0.8206, 0.1925], ["O", "3d", 0.4931, 0.5069, 0.3801], ["O", "3d", 0.5192, 0.4808, 0.8685], ["O", "3d", 0.8129, 0.1871, 0.044], ["O", "3d", 0.847, 0.153, 0.5286]]}}, "notes_on_the_results": {"notes": ["Through their 4 O, Mg1 and Mg5 each share corners with 12 Al. Through their 4 O, Mg2 and Mg6 each share corners with 3 Mg (Mg–O–Mg 118°) and 9 Al. Through their 6 O, Mg3 and Mg4 each share edges with 6 Al, and corners with 3 Mg (Mg–O–Mg 118°) and 3 Al. Through its 4 to 6 O, each Al shares edges with 0 to 2 Mg and 0 to 6 Al, and corners with 3 to 6 Mg and 0 to 9 Al (Al–O–Al 123 to 125°).", "The crystal lies 25 meV per atom above another structure of this formula, a measured one (COD 9005807) in space group Fd-3m. That structure has a formation energy of −3.254 eV per atom and 9.4 Å³ per atom, and is listed with 14 atoms in its primitive cell. On its own mesh of k-points, that structure's gap is 6.2 eV in r²SCAN.", "No moments survive from a start with parallel spins.", "The band gap is direct, at Γ."]}, "run_times": {"relaxation_and_ground_state": ["The learned potential PET-MAD, first guess at the structure, which DFT may not use (42 atoms): 19 s on 4 vCPUs (AMD EPYC).", "r²SCAN single point, 2 runs (42 atoms): 11 s (36 k-points, spin-polarised) and 11 s (144 k-points) on 16 vCPUs (AMD EPYC).", "r²SCAN relaxation (42 atoms, 36 k-points, 4 steps): 11 s on 16 vCPUs (AMD EPYC).", "r²SCAN single point with band energies, 2 runs (42 atoms, 36 k-points): 11 s (bands at 15 k-points) and 14 s (bands at 34 k-points) on 16 vCPUs (AMD EPYC).", "Together these used 17 vCPU-minutes."]}}